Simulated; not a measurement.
{"formula": "BaPt2S3", "space_group": "P4_12_12", "property": "elastic stiffness", "method": {"name": "r²SCAN, from the stresses under strains of about 1% with the atoms relaxed, at 0 K", "program": "dft", "known_error": "In our tests of r²SCAN on semiconductors and insulators without moments, the bulk modulus was typically 6% from the measured one (167 crystals), and the shear modulus 4%, mostly too high (57)."}, "notes": ["The constants are the independent ones, in Voigt's notation, with x along a and y in the plane of a and b.", "The first three moduli are a polycrystal's, as Hill's means of Reuss's and Voigt's bounds, and they give the sound speeds and the Debye temperature. The hydrostatic bulk modulus is a single crystal's, in the limit of zero pressure. The minimum conductivity is Cahill's estimate of what vibrations alone would carry in the same solid fully disordered, at high temperature, and isn't the crystal's.", "An elastically stable crystal can still have unstable vibrations.", "The values leave out spin–orbit coupling.", "The remaining notes are on the crystal's structure and ground state.", "The gap in r²SCAN is typically 20 to 30% too narrow, by our tests."], "caution": "Some of these results are doubtful; see the notes after them.", "values": {"bulk_modulus_GPa": 71.8, "shear_modulus_GPa": 19.8, "young_modulus_GPa": 54.4, "poisson_ratio": 0.37, "elastically_stable": true, "elastic_constants_GPa": {"C11": 126, "C12": 50.2, "C13": 44.2, "C33": 119, "C44": 9.1, "C66": 22.9}, "density_g_per_cm3": 7.6, "hydrostatic_bulk_modulus_GPa": 71.7, "bulk_modulus_bounds_GPa": [71.7, 71.9], "shear_modulus_bounds_GPa": [15.9, 23.7], "universal_anisotropy_index": 2.4, "bulk_over_shear_modulus": 3.63, "young_moduli_along_x_y_z_GPa": [98.9, 98.9, 96.5], "linear_compressibilities_along_x_y_z_per_TPa": [4.39, 4.39, 5.16], "longitudinal_sound_speed_km_per_s": 3.6, "transverse_sound_speed_km_per_s": 1.61, "mean_sound_speed_km_per_s": 1.82, "debye_temperature_K": 191, "minimum_lattice_thermal_conductivity_W_per_m_K": 0.47}, "structure": {"cell": {"a": 11.127, "c": 13.214}, "sites": [["Ba", "4a", 0.1057, 0.1057, 0], ["Ba", "8b", 0.1015, 0.6777, 0.9983], ["Pt", "4a", 0.3865, 0.3865, 0], ["Pt", "4a", 0.6108, 0.6108, 0], ["Pt", "8b", 0.0399, 0.3652, 0.1164], ["Pt", "8b", 0.1426, 0.2309, 0.3679], ["S", "4a", 0.9018, 0.9018, 0], ["S", "8b", 0.0946, 0.0984, 0.761], ["S", "8b", 0.105, 0.6756, 0.2314], ["S", "8b", 0.1118, 0.6801, 0.731], ["S", "8b", 0.1141, 0.6786, 0.4978]], "relaxed_in": "r²SCAN", "starting_structure": "a calculated one from the Materials Project"}, "ground_state": {"method": "r²SCAN", "program": "dft", "energy_above_hull_meV_per_atom": 0, "magnetic_order": "none"}, "notes_on_the_results": {"notes": ["The crystal is so anisotropic that its polycrystal's shear modulus, and what follows from that, is only a rough guide."]}, "run_times": {"this_property": ["r²SCAN relaxation in a fixed cell for the elastic constants, 5 runs (72 atoms, 3×3×3 k-mesh): from 2.1 min (4 steps) to 6.6 min (5 steps) on 16 vCPUs (Intel Xeon), summing to 23 min."]}}